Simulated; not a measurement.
{"what": "The passage of one Pd atom through monolayer 1H-MoS₂ with one S vacancy in the upper face, at 2% biaxial tension.", "series": ["Metals through monolayer 1H-MoS₂ with one S vacancy in the upper face, at 2% biaxial tension (the metal changes)", "Pd through monolayer 1H-MoS₂ with one S vacancy in the upper face, under biaxial tension (the strain changes)"], "method": "Plane-wave PAW DFT in our DFT code, with a smooth cutoff about 450 eV, Gaussian smearing of 0.01 eV, a dipole correction and a search for lower electronic states at each minimum and top. Structures, and every value that names no other method, are from r²SCAN+rVV10 on Γ alone, at its own lattice constant. The values of HSE06+rVV10, rev-vdW-DF2, RPBE are single points at those structures, and not their own minima or saddles. HSE06's rVV10 has our DFT code's own fitted damping. RPBE has no dispersion. Each value under energies includes the change that r²SCAN+rVV10 gave on a Γ-centred 3×3 k-mesh. The periodic cell is neutral, with one guest, and the sheet free-standing, with no substrate, metal film or field. Energies are static, with no zero-point or thermal terms, and with collinear spin and no spin–orbit coupling.", "search": "The learned potential PET-MAD-S 1.6 proposed the structures: it dropped the atom on up to ten spots of each face (or of one, where they're alike) and put it at 16 random places in the sheet, all within 2.5 Å of the defect's middle, and relaxed 14 ways through, of which 3 had their minima relaxed in DFT. The minima and tops given here were then relaxed in r²SCAN+rVV10, with every atom free and the cell fixed, the tops by a climbing elastic band. The atom was also dropped into the widest channel in r²SCAN+rVV10 itself. The path is the lowest over all those hops, which may be joined through copies by symmetry. Hops that looked far lower than the highest weren't climbed. No path was tried on which the atom stays behind in place of one of the sheet's, so a lower route may exist.", "lab_check": "The barriers are unchecked, as we found no measured one for a metal's passage through a known opening. Against related measurements, mostly on supported sheets or bulk crystals, r²SCAN+rVV10 missed two of our marks. Taking a top under the free atom's energy plus 0.3 eV as passable, it gave 4 of 5 reported outcomes (3 of them inferred with DFT's help), but not the only one that was blocked, Au at bilayer silica. For K on graphene it gave a binding 46% (0.46 eV) stronger, and a height just over 7% lower, than those on graphite, against marks of 25% and 7%. It met our marks on 6 bond lengths in graphene's holes (1.2% off on average; 4 are EXAFS fits of N-doped carbon powders) and on adatoms' sites and magnetism (5 of 6 right, but not Co's site).", "known_errors": "The search can miss a lower path or minimum. A second one, with other random starts and twice the effort, moved 5 of 58 random cases' barriers by over 0.1 eV: one down by 0.4 eV (53%), and four up by 8 to 14%. Another learned potential led DFT to a barrier over 0.1 eV lower in 2 of 27 (by 4 to 5%), and to such a deeper minimum in 1 of 28 (by 7% of its binding). Cells about twice as large moved 10 barriers by 0.05 eV on average (1.5% of their mean, but 45% of the smallest), and their binding energies by up to 7%, though the cases that depend most on the k-mesh weren't among them. In 4 cases VASP, on the same structures, differed by up to 0.02 eV in the barrier (at most 8%) and up to 0.13 eV in the binding energy (29% of that one).", "definitions": "A minimum counts if the guest has pulled none of the sheet's atoms from its place and lies within 3.3 Å of the defect's axis, or else only where no other was found. A landing is the lowest such one that an atom dropped from that side relaxed into, which can lie within the sheet, or at which the proposed paths stopped at over 2.1 Å from the middle on that side, if the way from there has the same top. A barrier is the path's top over that landing, so it leaves out the energy to get away again afterwards. The binding energy is the free atom's and the empty sheet's, less that of the deepest minimum that counts, which needn't lie on the path. A height is over the sheet's middle plane, as that lies about the atom. The solid metal is fcc Pd.", "empty_sheet": {"cell": "Mo27S53", "unstrained_lattice_constant_A": 3.172, "faces_are_alike": false, "widest_straight_channel_radius_to_the_nuclei_A": 1.81, "cell_moment_muB": {"r²SCAN+rVV10": 0.0, "HSE06+rVV10": 0.0, "rev-vdW-DF2": 0.0, "RPBE": 0.0}, "highest_filled_and_lowest_empty_level_from_the_upper_vacuum_eV": {"r²SCAN+rVV10": [-5.96, -4.96], "HSE06+rVV10": [-6.25, -4.8]}, "about": "This is the lowest form that was found from starts near the plain cut. One whose atoms have hopped to other sites could be lower.", "largest_move_as_the_opening_relaxed_A": 0.09}, "free_atom_moment_muB": {"r²SCAN+rVV10": 0.0, "HSE06+rVV10": 0.0, "rev-vdW-DF2": 0.0, "RPBE": 0.0}, "energies": {"barrier_from_above_eV": {"r²SCAN+rVV10": 4.96, "HSE06+rVV10": 4.7, "rev-vdW-DF2": 5.02, "RPBE": 5.13}, "barrier_from_below_eV": {"r²SCAN+rVV10": 2.99, "HSE06+rVV10": 2.64, "rev-vdW-DF2": 3.12, "RPBE": 3.38}, "binding_energy_eV": {"r²SCAN+rVV10": 4.71, "HSE06+rVV10": 4.3, "rev-vdW-DF2": 4.34, "RPBE": 3.37}, "top_over_the_free_atom_eV": {"r²SCAN+rVV10": 0.25, "HSE06+rVV10": 0.39, "rev-vdW-DF2": 0.69, "RPBE": 1.76}, "deepest_minimum_over_the_solid_metal_eV": {"r²SCAN+rVV10": -0.27}, "top_over_the_solid_metal_eV": {"r²SCAN+rVV10": 4.68}, "deepest_minimum_over_an_adatom_on_the_perfect_sheet_eV": {"r²SCAN+rVV10": -1.94, "HSE06+rVV10": -2.03, "rev-vdW-DF2": -1.87, "RPBE": -1.73}, "top_over_an_adatom_on_the_perfect_sheet_eV": {"r²SCAN+rVV10": 3.02, "HSE06+rVV10": 2.66, "rev-vdW-DF2": 3.15, "RPBE": 3.4}}, "agreement": {"barrier_from_above": "The 4 functionals span 0.43 eV (9% of r²SCAN+rVV10's value), and agree on the sign.", "binding_energy": "The 4 functionals span 1.34 eV (28% of r²SCAN+rVV10's value), and agree on the sign.", "top_over_the_free_atom": "The 4 functionals span 1.51 eV (604% of r²SCAN+rVV10's value), and agree on the sign."}, "rates": {"about": "log₁₀ of the passages a second of an atom at the upper landing, by Arrhenius's law with an assumed, and not calculated, attempt frequency of 10¹³ per second. It leaves out getting away on the far side, and the atom's leaving by easier ways.", "at_100_C": {"r²SCAN+rVV10": -54.0, "HSE06+rVV10": -50.5, "rev-vdW-DF2": -54.8, "RPBE": -56.3, "spread_in_decades": 5.8}, "at_400_C": {"r²SCAN+rVV10": -24.1, "HSE06+rVV10": -22.2, "rev-vdW-DF2": -24.6, "RPBE": -25.4, "spread_in_decades": 3.2}}, "landing_from_above": {"height_A": 1.82, "nearest_neighbours_A": {"Mo": [2.65, 2.65, 2.65]}, "guest_hirshfeld_moment_muB": 0.0, "guest_bader_charge_e": -0.18, "largest_move_of_a_sheet_atom_A": 0.06, "cell_moment_muB": {"r²SCAN+rVV10": 0.0, "HSE06+rVV10": 0.0, "rev-vdW-DF2": 0.0, "RPBE": 0.0}, "highest_filled_and_lowest_empty_level_from_the_upper_vacuum_eV": {"r²SCAN+rVV10": [-5.86, -4.68], "HSE06+rVV10": [-6.17, -4.56]}}, "landing_from_below": {"height_A": -2.76, "nearest_neighbours_A": {"S": [2.31, 2.31, 2.38], "Mo": [2.72]}, "guest_hirshfeld_moment_muB": 0.0, "guest_bader_charge_e": 0.23, "largest_move_of_a_sheet_atom_A": 0.17, "cell_moment_muB": {"r²SCAN+rVV10": 0.0, "HSE06+rVV10": 0.0, "rev-vdW-DF2": 0.0, "RPBE": 0.0}, "highest_filled_and_lowest_empty_level_from_the_upper_vacuum_eV": {"r²SCAN+rVV10": [-5.9, -4.98], "HSE06+rVV10": [-6.2, -4.82]}}, "top_of_the_path": {"height_A": -1.22, "nearest_neighbours_A": {"S": [2.22, 2.27], "Mo": [2.43, 2.72, 2.95]}, "guest_hirshfeld_moment_muB": 0.07, "guest_bader_charge_e": -0.05, "sheet_bonds_opened": ["Mo–S from 2.38 to 4.26 Å"], "largest_move_of_a_sheet_atom_A": 1.06, "cell_moment_muB": {"r²SCAN+rVV10": 0.0, "HSE06+rVV10": 0.0, "rev-vdW-DF2": 0.0, "RPBE": 0.0}, "highest_filled_and_lowest_empty_level_from_the_upper_vacuum_eV": {"r²SCAN+rVV10": [-5.84, -5.34], "HSE06+rVV10": [-6.21, -5.24]}, "energy_of_bending_the_sheet_alone_eV": 5.28}, "path": {"about": "From above to below, in r²SCAN+rVV10, without the finer mesh. Energies count from the landing from above, and the images' include the smearing's entropy.", "steps": [{"minimum_eV": 0.0, "height_A": 1.82, "nearest_neighbours_A": {"Mo": [2.65, 2.65, 2.65]}}, {"hop": "climbed", "top_eV": 4.59, "images_height_A": [1.82, 1.56, 1.11, 0.91, 0.61, 0.02, -0.61, -1.11], "images_eV": [0.0, 0.99, 3.07, 2.99, 3.51, 4.24, 4.59, 4.51], "images_cell_moment_muB": [0.0, 0.0, 2.0, 0.0, 0.0, 0.0, 2.0, 2.0], "its_dips_relaxed": [{"minimum_eV": 0.0, "height_A": 1.82, "nearest_neighbours_A": {"Mo": [2.65, 2.65, 2.65]}}]}, {"minimum_eV": 4.51, "height_A": -1.11, "nearest_neighbours_A": {"S": [2.21, 2.27, 2.62], "Mo": [2.54, 2.7, 2.78]}}, {"hop": "climbed", "top_eV": 4.88, "images_height_A": [-1.11, -0.93, -0.97, -1.22, -1.63, -2.28, -2.79, -3.09, -2.76], "images_eV": [4.51, 4.46, 4.51, 4.88, 4.28, 3.06, 2.35, 2.43, 1.97], "images_cell_moment_muB": [2.0, 0.0, 0.0, 0.0, 0.0, 0.0, 0.0, 0.0, 0.0], "its_dips_relaxed": [{"minimum_eV": 4.32, "height_A": -0.81, "nearest_neighbours_A": {"S": [2.29, 2.56, 2.56], "Mo": [2.4, 2.85, 2.85]}}, {"minimum_eV": 2.34, "height_A": -2.88, "nearest_neighbours_A": {"S": [2.3, 2.3, 2.48]}}]}, {"minimum_eV": 1.97, "height_A": -2.76, "nearest_neighbours_A": {"S": [2.31, 2.31, 2.38], "Mo": [2.72]}}], "crosses_this_far_from_the_axis_A": 1.4, "higher_paths_tops_eV": [4.91, 4.91]}, "structures": {"about": "Cartesian positions in Å, from r²SCAN+rVV10, of the guest and of 24 of the sheet's atoms about its way.", "cell": [[14.561, 8.407, 0.0], [-14.561, 8.407, 0.0], [0.0, 0.0, 17.0]], "empty": ["Mo 3.20 -1.85 -0.03", "Mo 1.58 0.91 -0.06", "S 3.15 0.00 1.51", "S 3.22 0.02 -1.57", "Mo -1.58 0.91 -0.06", "S 0.00 0.00 -1.59", "Mo -3.23 3.72 0.00", "S -1.57 2.73 1.51", "S -1.63 2.78 -1.57", "Mo 0.00 3.70 -0.03", "S 1.57 2.73 1.51", "S 1.63 2.78 -1.57", "S 0.00 5.57 1.53", "S 0.00 5.60 -1.53", "Mo 3.23 3.72 0.00", "Mo -3.20 -1.85 -0.03", "S -1.58 -2.73 1.51", "S -1.59 -2.80 -1.57", "Mo 0.00 -1.82 -0.06", "S 1.58 -2.73 1.51", "S 1.59 -2.80 -1.57", "Mo -4.84 0.94 0.00", "S -3.15 0.00 1.51", "S -3.22 0.02 -1.57"], "landing_from_above": ["Pd 0.00 0.00 1.81", "Mo 3.22 -1.86 -0.02", "Mo 1.63 0.94 -0.05", "S 3.18 0.00 1.52", "S 3.25 0.01 -1.57", "Mo -1.63 0.94 -0.05", "S 0.00 0.00 -1.53", "Mo -3.23 3.73 0.00", "S -1.59 2.76 1.51", "S -1.63 2.81 -1.57", "Mo 0.00 3.72 -0.02", "S 1.59 2.76 1.52", "S 1.63 2.81 -1.57", "S 0.00 5.58 1.53", "S 0.00 5.61 -1.53", "Mo 3.23 3.73 0.00", "Mo -3.22 -1.86 -0.02", "S -1.59 -2.75 1.52", "S -1.61 -2.82 -1.57", "Mo 0.00 -1.88 -0.05", "S 1.59 -2.75 1.52", "S 1.61 -2.82 -1.57", "Mo -4.85 0.93 0.00", "S -3.18 0.00 1.51", "S -3.25 0.01 -1.57"], "landing_from_below": ["Pd -1.68 0.97 -2.88", "Mo 3.20 -1.85 -0.02", "Mo 1.59 0.92 -0.07", "S 3.15 0.00 1.51", "S 3.24 0.03 -1.57", "Mo -1.59 0.92 -0.16", "S 0.07 -0.04 -1.63", "Mo -3.24 3.74 -0.02", "S -1.57 2.70 1.43", "S -1.62 2.93 -1.65", "Mo 0.02 3.72 -0.04", "S 1.57 2.74 1.51", "S 1.65 2.79 -1.57", "S 0.00 5.57 1.53", "S 0.02 5.63 -1.53", "Mo 3.24 3.73 0.01", "Mo -3.21 -1.88 -0.04", "S -1.58 -2.73 1.51", "S -1.59 -2.83 -1.57", "Mo 0.00 -1.84 -0.07", "S 1.58 -2.73 1.51", "S 1.60 -2.82 -1.57", "Mo -4.85 0.93 -0.02", "S -3.13 0.01 1.43", "S -3.34 -0.06 -1.65"], "top_of_the_path": ["Pd -0.66 1.23 -1.30", "Mo 3.34 -1.93 -0.09", "Mo 1.84 0.74 -0.36", "S 3.22 -0.06 1.40", "S 3.53 -0.11 -1.73", "Mo -2.46 1.37 0.33", "S 0.58 -0.46 -2.04", "Mo -3.25 3.97 0.09", "S -1.57 3.11 1.64", "S -1.77 3.20 -1.59", "Mo -0.03 3.84 -0.08", "S 1.55 2.59 1.31", "S 1.62 2.82 -1.70", "S 0.03 5.65 1.51", "S -0.01 5.74 -1.55", "Mo 3.21 3.69 -0.08", "Mo -3.31 -1.89 0.02", "S -1.46 -2.65 1.42", "S -1.64 -2.77 -1.59", "Mo 0.23 -1.97 -0.25", "S 1.69 -2.76 1.46", "S 1.80 -3.01 -1.66", "Mo -5.06 0.78 0.07", "S -3.47 -0.17 1.73", "S -3.39 -0.02 -1.46"]}, "run_times": ["relaxation with r²SCAN+rVV10 in our DFT code (3 atoms): 6 s on 8 vCPUs (AMD EPYC).", "starting structures, relaxed by the learned potential PET-MAD-S 1.6 (80 atoms): 47 s on 4 vCPUs (AMD EPYC).", "r²SCAN+rVV10 relaxations in our DFT code, with searches for lower electronic states, 26 runs (80 to 81 atoms): 99 to 394 s each on 16 vCPUs (AMD EPYC, AMD EPYC 9755, Intel Xeon).", "a search for resting places and paths, by the learned potential PET-MAD-S 1.6 (81 atoms): 781 s on 8 vCPUs (Intel Xeon).", "r²SCAN+rVV10 climbing elastic band in our DFT code, with a search for lower electronic states at its top, 5 runs (81 atoms): 725 to 2,471 s each on 16 vCPUs (AMD EPYC, AMD EPYC 9755).", "single points in our DFT code, with searches for lower electronic states, by r²SCAN+rVV10, rev-vdW-DF2, RPBE, 5 runs (1 to 81 atoms): 143 to 1,050 s each on 16 vCPUs (AMD EPYC, Intel Xeon).", "HSE06+rVV10 single point in our DFT code, started from r²SCAN+rVV10's, with searches for lower electronic states, 3 runs (81 atoms): 42 to 63 s each on one H100.", "single points in our DFT code, with searches for lower electronic states, by r²SCAN+rVV10 (80 atoms): 352 s on 16 vCPUs (AMD EPYC).", "HSE06+rVV10 single point in our DFT code, started from r²SCAN+rVV10's, with searches for lower electronic states, 2 runs (1 to 80 atoms): 25 to 61 s each on one H200.", "r²SCAN+rVV10 relaxation of the solid metal in our DFT code (1 atoms): 8 s on 8 vCPUs (AMD EPYC)."]}